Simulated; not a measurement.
{"formula": "Na2UTe2O10", "space_group": "C2/m", "property": "effective masses", "method": {"name": "r²SCAN without spin–orbit coupling or phonons, as the bare bands' conductivity masses, averaged over each edge's carriers at 300 K", "program": "The DFT code and BoltzTraP2 26.3.1"}, "notes": ["A carrier's mass is the harmonic mean over directions.", "The distance to the next band is the least at one k-point, among the states within 0.1 eV of the edge.", "Values are capped at 50 mₑ. A heavier mass is only rough, and the interpolation's noise can make it far too light.", "In reality an actinide's 5f bands are much changed by spin–orbit coupling and by correlation, which are left out, so the figures for any edge that is made of them are only a rough guide.", "Coordinates of k are in the reciprocal axes of the conventional cell.", "The remaining notes are on the crystal's structure and ground state.", "Where empty 5f levels set the gap, that in r²SCAN can be far narrower than a hybrid functional's, and we haven't tested it against measurement.", "With spin–orbit coupling a gap in r²SCAN is usually too narrow, so it needn't be nearer the real one than the gap without."], "caution": "Some of these results are doubtful; see the notes after them.", "values": {"electron_mass_mₑ": 20, "electron_masses_by_direction_mₑ": {"along b": 6.8, "at 13° from the normal to the ab plane": "over 50", "at 13° from a": "over 50"}, "electron_density_of_states_mass_mₑ": 29, "effective_density_of_conduction_states_at_300_K_per_cm3": 3.9e+21, "conduction_bottom_at": "zone-boundary point k = (0, 0, 0.5)", "distance_to_the_next_conduction_band_eV": 0.0, "hole_mass_mₑ": 12, "hole_masses_by_direction_mₑ": {"along b": 5.5, "at 15° from a": 19, "at 15° from the normal to the ab plane": 44}, "hole_density_of_states_mass_mₑ": 17, "effective_density_of_valence_states_at_300_K_per_cm3": 1.8e+21, "valence_top_at": "zone-boundary point k = (0.5, 0.5, −0.5)", "distance_to_the_next_valence_band_eV": 0.0}, "structure": {"cell": {"a": 12.559, "b": 3.894, "c": 8.565, "beta": 91.88}, "sites": [["Na", "4i", 0.282, 0, 0.2128], ["U", "2a", 0, 0, 0], ["Te", "4i", 0.4337, 0, 0.6477], ["O", "4i", 0.0486, 0, 0.3109], ["O", "4i", 0.1435, 0, 0.9816], ["O", "4i", 0.2943, 0, 0.693], ["O", "4i", 0.416, 0, 0.422], ["O", "4i", 0.4997, 0, 0.8544]], "relaxed_in": "r²SCAN", "starting_structure": "a calculated one from the Open Quantum Materials Database"}, "ground_state": {"method": "r²SCAN", "program": "dft", "energy_above_hull_meV_per_atom": 28, "magnetic_order": "none"}, "notes_on_the_results": {"notes": ["Electrons, whose edge lies at the zone-boundary point k = (0, 0, 0.5): 6.75 mₑ along b, 1000 at 13° from the normal to the ab plane and 2800 at 13° from a, with a harmonic mean of 20.1. Their density-of-states mass, with all bands and valleys, is 28.8 mₑ. Two bands meet at the edge.", "HSE06 puts the conduction bottom at Γ, so the electrons' masses may differ from these."], "on_the_method": {"known_error": "We have no test on bands as narrow as its electrons' and holes', whose masses depend strongly on the functional, and whose real carriers often hop as small polarons."}}, "run_times": {"this_property": ["r²SCAN single point with band energies, 4 runs (15 atoms, 48 k-points): from 15 s (bands at 85 k-points) to 20 s (bands at 320 k-points) on 16 vCPUs (AMD EPYC), summing to 71 s.", "r²SCAN single point with band energies (15 atoms, 48 k-points, bands at 2 k-points): 13 s on 4 vCPUs (AMD EPYC).", "BoltzTraP2, band interpolation and Boltzmann transport (15 atoms, 8 bands, 343 irreducible k-points): 6 s on 4 vCPUs (AMD EPYC).", "Together these used 20 vCPU-minutes."]}}